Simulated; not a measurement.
{"formula": "Y2O2Te", "space_group": "I4/mmm", "property": "point defect", "of": {"defect": "Y vacancy"}, "method": {"name": "r²SCAN supercell at one k-point, searched from several starting structures in PBEsol, corrected for its size, and set against HSE06's band edges", "program": "VASP 6.6.1, with our DFT code for the band edges and the permittivity, and pydefect 0.10.1 for the correction", "known_error": "This sort of defect wasn't checked systematically, but donors' levels deeper than 0.1 eV were 0.4 eV from measured ones on average, and anion vacancies' 0.6 eV, and localised holes were up to 0.8 eV too deep; formation energies were 0.5 eV off for Schottky and Frenkel pairs, nearly all in halides, and a like calculation of neutral oxygen vacancies was 0.8 eV off."}, "notes": ["Charges from +1 to −3 were calculated, in a supercell of 60 atoms whose images lie 11.1 Å apart. There, at one mean-value k-point, away from Γ, VASP relaxed 19 defect structures with PBEsol, and then, with r²SCAN, the best at each charge that the defect held. A relaxation stops, often at its first step in the second functional, once it is predicted to gain under 4 meV more in the first or 8 meV in the second, and that gain is counted. One that runs out of steps may have up to 50 meV left. The size correction (after Kumagai and Oba) uses a static permittivity of 14 to 28 by axis.", "At a charge of −1 or above, the vacancy's holes can bond the anions around it in many ways. So further starting structures brought those anions together, or moved one towards the empty site. The most promising new structures, if any, were also relaxed in r²SCAN, and count where it finds them clearly lower. A still lower one isn't ruled out.", "The remaining notes are on the crystal's structure and ground state.", "The gap in r²SCAN is typically 20 to 30% too narrow, by our tests."], "caution": "Some of these results are doubtful; see the notes after them.", "values": {"host_band_gap_eV": 1.65, "stable_charges": [-1, -2, -3], "further_charges_may_be_stable": true, "transition_levels": [{"charges": "-1/-2", "above_valence_band_eV": null, "below_conduction_band_eV": null}, {"charges": "-2/-3", "above_valence_band_eV": 0.6, "below_conduction_band_eV": 1.05}], "formation_energy_with_fermi_level_at_valence_band_top_eV": {"-1": null, "-2": 4.1, "-3": 4.7}, "formation_energy_with_fermi_level_in_mid_gap_eV": 2.22, "growth_for_these_energies": {"favours_the_defect": "most", "chemical_potentials_from_elements_at_0_K_eV": {"Y": -5.06}, "in_equilibrium_with": ["elemental Te", "solid Y₂O₃ from the Materials Project"]}, "opposite_growth": {"chemical_potentials_from_elements_at_0_K_eV": {"Y": 0.0}, "in_equilibrium_with": ["elemental Y"], "adds_to_formation_energy_eV": 5.06}, "unpaired_electrons": {"-2": 1, "-3": 0}}, "structure": {"cell": {"a": 3.924, "c": 12.464}, "sites": [["Y", "4e", 0, 0, 0.3367], ["O", "4d", 0, 0.5, 0.25], ["Te", "2a", 0, 0, 0]], "relaxed_in": "r²SCAN", "starting_structure": "a calculated one from the Materials Project"}, "ground_state": {"method": "r²SCAN", "program": "our DFT code", "energy_above_hull_meV_per_atom": 0, "magnetic_order": "none"}, "notes_on_the_results": {"notes": ["Aligned by the mean electrostatic potential, HSE06's valence-band top lies 0.23 eV below r²SCAN's, and its conduction-band bottom 0.01 eV below r²SCAN's, whose gap is 1.43 eV with the supercell's settings. These values leave out spin–orbit coupling, which narrows the ground state's gap by 0.02 eV. Unless it is said below, a deep level stays put while those edges move, so its depth changes by that edge's shift.", "The level (−1/−2) isn't given: a further hole may well be held like the one before it, but this method can't show how deeply. At the level (−2/−3) the hole is localised on a pair of Te that were 3.87 Å apart, though it is at the point of spreading. Its energy is taken from the orbital that it empties, in the distorted cell with that orbital filled, since r²SCAN would spread it out, and moves with the valence-band top from r²SCAN to HSE06. In our tests holes that spread this far over their neighbours came out 0.2 to 0.3 eV too deep in a cell of the usual size. It isn't known whether the defect can turn positive.", "At a charge of −3, its 4 nearest O (at first 2.24 Å away) move about 0.2 Å outwards. At a charge of −2 the defect has the localised hole. It is shared by two Te, which close from 3.87 to 3.44 Å and hold 28% and 25% of its orbital.", "The following capture's numbers are only for information, and aren't settled, since the carrier is loosely trapped, and in GaN such a one's emission came out 0.8 eV too low. At a charge of −2 the defect can capture an electron from the conduction-band bottom, which frees 1.05 eV. The atoms then move, by 11.2 amu^½ Å in mass-weighted distance, and give 0.66 eV to phonons, so the emission peaks at 0.39 eV. Of that relaxation, 0.19 eV is the correction for the cell's size, mostly for the ions' polarisation beyond it. The motion and its forces are only those within the cell. By the forces that set off that motion, the phonons' mean energy is 17 meV, and so the Huang–Rhys factor is 39. That makes the band 0.25 eV wide at half its height in the cold, and 0.44 eV at 300 K. The two states' parabolas cross 0.06 eV up, which is the classical barrier to capture without light. Any error in HSE06's gap passes into these energies.", "These further numbers aren't settled. A state at a charge of −1 isn't counted, since this method can't put a further, loosely held hole on the same footing as the trapped first one. If it is counted, then by r²SCAN's own states, at +1, −1 and −3, without the trapped one, (−1/−3) lies 0.48 eV above the valence-band top.", "Whether a charge more positive than −1 is stable isn't known, since that turns on an energy that this method can't give.", "These numbers aren't settled, and are only for information. With the Fermi level at the valence-band top, the formation energy came out at 4.04 eV or less at a charge of 0 and 4.05 eV or less at −1. A bound isn't a run's energy, but that of the next charge with a weakly bound carrier added.", "O₂ is taken as no richer than at 1000 K and 1 bar, and all else is at 0 K. With the Fermi level less than 0.08 eV below the conduction-band bottom its energy is below zero, so it would form until it had pushed the Fermi level back."]}, "run_times": {"this_property": ["Our DFT code, r²SCAN single point (5 atoms, 100 k-points): 4 s on 4 vCPUs (AMD EPYC).", "Our DFT code, HSE06 single point with band energies (5 atoms, 147 k-points, bands at 4 k-points): 6.1 min on 16 vCPUs (AMD EPYC).", "Our DFT code, r²SCAN single point with band energies (5 atoms, 243 k-points, bands at 4 k-points): 5 s on 4 vCPUs (AMD EPYC).", "Our DFT code, r²SCAN DFPT Γ-point phonons, permittivity and Born charges with their ground state (5 atoms, 147 k-points, further k-points of its own for the field's response): 34 s on 4 vCPUs (AMD EPYC).", "pydefect, finite-size charge corrections, 25 runs: 2 to 8 s each on 4 vCPUs (AMD EPYC), summing to 90 s.", "Its runs, timed or not, include those on the perfect crystal, and any on an element, but not those behind its hull of competing phases."]}}